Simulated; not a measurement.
{"formula": "YbReN3", "space_group": "C2/c", "property": "relaxed structure and formation energy", "method": {"name": "r²SCAN", "program": "dft", "known_error": "On compounds other than oxides and halides in our tests, it missed measured formation enthalpies by 0.06 eV per atom and volumes by 1.6% on average. Its competing phases and elements may have used any of our builds. Put on one zero, their energies agreed within 0.13 meV per atom in nine of ten, but about one magnetic run in fifty ended in another state."}, "notes": ["The hull is built from a list of measured and predicted phases of these elements, in the same method. Most of those were relaxed by a learned potential and then loosely by DFT, which in a few left the potential's cell as it was.", "In our tests the cohesive energies of 22 transition metals missed by 0.4 eV per atom on average, and a compound carries its elements' errors in proportion.", "A label such as Yb1 counts that element's sites, in the structure's order.", "The formation energy is relative to fcc Yb, hcp Re and N₂ molecules.", "r²SCAN binds trivalent Yb too weakly, by about 0.6 eV for each Yb atom beyond its usual error, and divalent YbCl₂ by 0.4, in our tests against measurement.", "With spin–orbit coupling a gap in r²SCAN is usually too narrow, so it needn't be nearer the real one than the gap without."], "caution": "Some of these results are doubtful; see the notes after them.", "values": {"formation_energy_eV_per_atom": -0.793, "energy_above_hull_meV_per_atom": 0, "cohesive_energy_eV_per_atom": 5.58, "band_gap_eV": 0.11, "gap_is_direct": false, "least_direct_gap_eV": 0.22, "density_g_per_cm3": 8.98, "volume_Å3_per_atom": 14.84, "magnetic_order": "none", "formation_energy_with_spin_orbit_eV_per_atom": -0.79, "band_gap_with_spin_orbit_eV": 0.0, "states_at_fermi_level_with_spin_orbit_per_eV_per_atom": null, "dimensions_of_bonding": 3, "is_polar": false, "nearest_neighbours_Å": {"Re–N": 1.75, "Yb–N": 2.27}, "neighbours": {"Yb1": "6 N (2 at 2.27, 2 at 2.38 and 2 at 2.44 Å) and 2 Yb at 3.51 Å [YbN₆ octahedron, angles 79 to 102°]", "Yb2": "6 N (2 at 2.37, 2 at 2.46 and 2 at 2.50 Å) and 2 Re at 3.19 Å", "Re": "4 N at 1.75 to 1.89 Å and 1 Yb at 3.19 Å [ReN₄ tetrahedron, angles 101 to 113°]", "N1": "1 Re at 1.79 Å and 3 Yb (1 at 2.37, 1 at 2.38 and 1 at 2.44 Å)", "N2": "1 Re at 1.75 Å and 2 Yb at 2.27 and 2.46 Å", "N3": "2 Re at 1.87 and 1.89 Å (141° apart) and 1 Yb at 2.50 Å"}, "shortest_distances_of_other_pairs_Å": {"Re–Re": 3.54}, "lowest_mixture_of_other_formulas": [{"formula": "Yb2ReN3", "space_group": "C2/c", "share_of_atoms": 0.6, "formation_energy_eV_per_atom": -1.12, "structure_is_by_analogy": true}, {"formula": "N2", "space_group": "Pa-3", "share_of_atoms": 0.267, "formation_energy_eV_per_atom": -0.016, "structure_is_from": "the Materials Project"}, {"formula": "Re3N", "space_group": "P-6m2", "share_of_atoms": 0.133, "formation_energy_eV_per_atom": -0.103, "structure_is_from": "the Materials Project"}], "energy_above_that_mixture_meV_per_atom": -103}, "structure": {"cell": {"a": 10.845, "b": 9.504, "c": 6.186, "beta": 111.44}, "sites": [["Yb", "4e", 0, 0.0875, 0.25], ["Yb", "4e", 0, 0.7006, 0.25], ["Re", "8f", 0.2089, 0.4095, 0.2322], ["N", "8f", 0.1148, 0.1112, 0.6574], ["N", "8f", 0.1308, 0.2455, 0.1597], ["N", "8f", 0.1468, 0.5006, 0.9448]], "relaxed_in": "r²SCAN", "before_relaxation": {"source": "a guess, made by putting other elements into another crystal's structure, and relaxing or resizing it with learned potentials", "space_group": "C2/c", "cell": {"a": 10.938, "b": 9.725, "c": 6.158, "beta": 112.4}, "sites": [["Yb", "4e", 0, 0.0904, 0.25], ["Yb", "4e", 0, 0.7111, 0.25], ["Re", "8f", 0.2088, 0.4114, 0.2199], ["N", "8f", 0.1135, 0.1061, 0.6588], ["N", "8f", 0.1292, 0.2498, 0.1662], ["N", "8f", 0.1475, 0.486, 0.9176]]}}, "notes_on_the_results": {"notes": ["DFT reaches this structure both by itself and after a learned potential has taken the relaxation's first steps. No distortion of lower symmetry was looked for, except any that an order of spins or orbitals brings, so the crystal may be unstable against one.", "The values with spin–orbit coupling rest on a further run, with no atom moved. All the others leave it out. The states vary steeply with energy near the Fermi level, so their average can be far from the density at that level itself.", "With a gap as narrow as this crystal's, r²SCAN can put the wrong valley lowest, as it does in Ge.", "Through its 6 N, Yb1 shares edges with 5 Yb, and corners with 6 Re. Through its 6 N, Yb2 shares edges with 3 Yb and 2 Re, and corners with 4 Re. Through its 4 N, Re shares an edge with 1 Yb, and corners with 5 Yb and 2 Re (Re–N–Re 141°).", "Learned potentials relaxed some other structures of this formula and put them higher, and DFT didn't calculate them, so one may still be lower.", "No lower state came from starting with parallel or opposed spins.", "The band gap is indirect, from Γ to a point near k = (0.16, 0, −0.39). The least direct gap lies at a point near k = (0, 0.66, 0). r²SCAN puts ytterbium's filled 4f states too high, so the real gap may be much wider than r²SCAN's. Here k is in the reciprocal axes of the conventional cell.", "With spin–orbit coupling any gap is at most 0.05 eV."]}, "run_times": {"relaxation_and_ground_state": ["The learned potential PET-MAD, first guess at the structure, which DFT may not use (20 atoms): 15 s on 4 vCPUs (AMD EPYC).", "r²SCAN single point, 6 runs (20 atoms): from 18 s (36 k-points) to 51 s (36 k-points, spin-polarised) on 4 vCPUs (Intel Xeon), summing to 3.0 min.", "r²SCAN single point, 11 runs: from 13 s (20 atoms, 60 k-points, spin-polarised, light settings) to 61 s (40 atoms, 40 k-points, spin-polarised, light settings) on 16 vCPUs (Intel Xeon), summing to 6.2 min.", "r²SCAN relaxation, 3 runs (20 atoms, 60 k-points, 8 steps): from 24 s to 58 s (spin-polarised) on 16 vCPUs (Intel Xeon), summing to 2.3 min.", "r²SCAN single point with band energies, 3 runs (20 atoms, 75 k-points): from 11 s (bands at 24 k-points) to 26 s (bands at 115 k-points) on 16 vCPUs (Intel Xeon), summing to 50 s.", "r²SCAN+SOC single point with band energies (20 atoms, 36 k-points, bands at 12 k-points): 31 s on 16 vCPUs (Intel Xeon).", "r²SCAN+SOC single point with density of states (20 atoms, 75 k-points, 600-point k-mesh for the density of states): 7.3 min on 16 vCPUs (AMD EPYC).", "Together these used 4.8 vCPU-hours."]}}